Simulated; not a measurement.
{"formula": "LiNbO3", "space_group": "R3c", "property": "a dopant's or impurity's charge states, levels and formation energy", "of": {"defect": "Pt on Li's site"}, "series": ["Guests on Li's site in LiNbO3 (R3c)", "Pt on Li's site in different crystals"], "results": {"r²SCAN": {"method": {"name": "r²SCAN supercell at one k-point, searched from several starting structures in PBEsol, corrected for its size, and set against HSE06's band edges, with the energies of the states that are stable or nearly so from a larger supercell of 190 atoms", "program": "VASP 6.6.1 for the supercells and the alignment of the band edges, and our DFT code for the host's permittivities, gap in HSE06 and competing phases, with our own scripts for the search, the relaxations and the size correction", "known_error": "As it's run here, against 33 measured levels of 4d and 5d metals on a site (21 in Si or Ge), this method was 0.18 eV off on average, or 14% of the gap (35% at worst), and mostly too high, where guessing mid-gap is 26% off. Any that it didn't find in the gap (5) count as at its edge. That passed our mark. The tests of the method as it's run here weren't blind: the calculation, and our rules for which values count, were refined after results on those cases had been seen, though nothing was fitted to them. Formation energies were checked only for 8 interstitial 3d metals in Si, and were 0.43 eV (16%) from measured ones on average, and mostly too low.", "formation_energies": "They are VASP's, all lowered by 0.18 eV, which is our DFT code's difference from it on single points at a charge of +3, each with its own elements. That is because VASP's PAW files here are lighter. At a charge of +7 the shifted energy still lies about 0.30 eV above our DFT code's."}, "values": {"host_band_gap_in_HSE06_eV": 5.03, "stable_charges": [5, 4, 3, 1, -1], "further_charges_may_be_stable": true, "transition_levels": [{"charges": "+5/+4", "above_valence_band_eV": 0.74, "below_conduction_band_eV": 4.29}, {"charges": "+4/+3", "above_valence_band_eV": 0.99, "below_conduction_band_eV": 4.04}, {"charges": "+3/+1", "above_valence_band_eV": 3.31, "below_conduction_band_eV": 1.72}, {"charges": "+1/-1", "above_valence_band_eV": 3.36, "below_conduction_band_eV": 1.67}], "formation_energy_with_fermi_level_at_valence_band_top_eV": {"+5": -8.81, "+4": -8.07, "+3": -7.07, "+2": -3.68, "+1": -0.46, "0": 3.29, "-1": 6.27}, "formation_energy_with_fermi_level_in_mid_gap_eV": 0.47, "growth_for_these_energies": {"favours_the_defect": "most", "chemical_potentials_from_elements_at_0_K_eV": {"Pt": 0.0, "Li": -3.24}, "in_equilibrium_with": ["O₂ gas at 1000 K and 1 bar", "elemental Pt", "solid LiNb₃O₈ from the Materials Project"]}, "unpaired_electrons": {"+5": 2, "+4": 1, "+3": 0, "+1": 0, "-1": 0}, "capture_of_a_carrier": {"charge_before": -1, "captures": "hole", "zero_phonon_line_eV": 2.98, "relaxation_energy_eV": 0.99, "mean_phonon_energy_meV": 50, "huang_rhys_factor": 19.7, "classical_barrier_to_nonradiative_capture_eV": 1.01, "emission_peak_if_radiative_eV": 1.99, "emission_width_at_300_K_eV": 0.61}}, "bader_charges": {"method": "Bader's partition of r²SCAN's density in our DFT code, on VASP's structures and spins, in units of e. They are usually much smaller than formal charges.", "by_the_cell's_charge": {"+7": {"guest": 2.07, "atom_that_it_replaces": 0.91, "nearest_neighbours": [{"element": "O", "count": 6, "mean_charge": -0.97, "in_the_perfect_crystal": -1.26}]}, "+6": {"guest": 2.06, "atom_that_it_replaces": 0.91, "nearest_neighbours": [{"element": "O", "count": 6, "mean_charge": -0.98, "in_the_perfect_crystal": -1.26}]}, "+5": {"guest": 1.95, "atom_that_it_replaces": 0.91, "nearest_neighbours": [{"element": "O", "count": 6, "mean_charge": -1.04, "in_the_perfect_crystal": -1.26}]}, "+4": {"guest": 1.81, "atom_that_it_replaces": 0.91, "nearest_neighbours": [{"element": "O", "count": 6, "mean_charge": -1.1, "in_the_perfect_crystal": -1.26}]}, "+3": {"guest": 1.63, "atom_that_it_replaces": 0.91, "nearest_neighbours": [{"element": "O", "count": 6, "mean_charge": -1.14, "in_the_perfect_crystal": -1.26}]}, "+1": {"guest": 0.94, "atom_that_it_replaces": 0.91, "nearest_neighbours": [{"element": "O", "count": 4, "mean_charge": -1.18, "in_the_perfect_crystal": -1.26}]}, "−1": {"guest": 0.21, "atom_that_it_replaces": 0.91, "nearest_neighbours": [{"element": "O", "count": 2, "mean_charge": -1.17, "in_the_perfect_crystal": -1.26}]}, "−2": {"guest": 0.2, "atom_that_it_replaces": 0.91, "nearest_neighbours": [{"element": "O", "count": 3, "mean_charge": -1.19, "in_the_perfect_crystal": -1.26}]}}}, "second_code": {"method": "Our DFT code repeated the stable states in r²SCAN as single points on VASP's structures and spins, with its own PAW files and its own energies of the elements. It then searched each for a lower electronic state, with the spin free and the atoms held. The structures, the band edges, any change in a larger supercell and any hydrogen-like estimate are taken from the first calculation, so those aren't checked.", "levels_above_valence_band": {"(+5/+4)": {"VASP_eV": 0.74, "dft_eV": 0.8, "difference_as_percent_of_the_gap": 1.1}, "(+4/+3)": {"VASP_eV": 0.99, "dft_eV": 1.03, "difference_as_percent_of_the_gap": 0.8}, "(+3/+1)": {"VASP_eV": 3.31, "dft_eV": 3.32, "difference_as_percent_of_the_gap": 0.3}, "(+1/−1)": {"VASP_eV": 3.36, "dft_eV": 3.44, "difference_as_percent_of_the_gap": 1.6}}, "formation_energy_from_the_elements_in_mid_gap": {"VASP_eV": 3.9, "dft_eV": 3.71, "difference_as_percent": -4.7}, "search_by_charge": {"+7": "It found no state more than 0.05 eV lower.", "+6": "It found no state more than 0.05 eV lower.", "+5": "It found no state more than 0.05 eV lower.", "+4": "It found no state more than 0.05 eV lower.", "+3": "It found no state more than 0.05 eV lower.", "+1": "It found no state more than 0.05 eV lower.", "−1": "It found no state more than 0.05 eV lower.", "−2": "It found no state more than 0.05 eV lower."}}, "g0w0": {"method": "Our DFT code ran G₀W₀ from r²SCAN, without spin–orbit coupling, on the host's own cell, with a k-mesh of 3×3×3, and on the defect's closed shells, with the supercell's 80 sites and one k-point. A closed shell's quasiparticle gives the level with the atoms held, and our own code corrects that for the cell's size, taking its charge as a point. VASP's energy of the relaxation that follows is added where an electron leaves, and subtracted where one arrives. A level that takes several electrons at once is the mean of its steps. These levels weren't converged in the cell's size or checked against measurements, and a d or f level can depend strongly on the functional from which G₀W₀ starts.", "host's_gap_eV": 5.3, "levels": {"(+4/+3)": {"r²SCAN's_level_as_percent_of_HSE06's_gap": 20, "G₀W₀'s_level_above_its_valence_band_eV": 0.77, "as_percent_of_its_gap": 14, "steps": [{"from_charge": 3, "to_charge": 4, "G₀W₀'s_level_with_the_atoms_held_eV": 0.11, "r²SCAN's_relaxation_energy_eV": 0.68, "change_in_a_larger_supercell_eV": -0.02}]}, "(+3/+1)": {"r²SCAN's_level_as_percent_of_HSE06's_gap": 66, "G₀W₀'s_level_above_its_valence_band_eV": 3.42, "as_percent_of_its_gap": 65, "steps": [{"from_charge": 3, "to_charge": 2, "G₀W₀'s_level_with_the_atoms_held_eV": 4.32, "r²SCAN's_relaxation_energy_eV": 0.79, "change_in_a_larger_supercell_eV": 0.06}, {"from_charge": 1, "to_charge": 2, "G₀W₀'s_level_with_the_atoms_held_eV": 1.88, "r²SCAN's_relaxation_energy_eV": 1.34, "change_in_a_larger_supercell_eV": 0.05}]}, "(+1/−1)": {"r²SCAN's_level_as_percent_of_HSE06's_gap": 67, "G₀W₀'s_level_above_its_valence_band_eV": 3.5, "as_percent_of_its_gap": 66, "steps": [{"from_charge": 1, "to_charge": 0, "G₀W₀'s_level_with_the_atoms_held_eV": 4.78, "r²SCAN's_relaxation_energy_eV": 0.73, "change_in_a_larger_supercell_eV": -0.07}, {"from_charge": -1, "to_charge": 0, "G₀W₀'s_level_with_the_atoms_held_eV": 2.07, "r²SCAN's_relaxation_energy_eV": 0.99, "change_in_a_larger_supercell_eV": -0.04}]}}}}, "HSE06": {"method": {"name": "HSE06 supercell at one k-point, with the atoms relaxed from where r²SCAN left them after a search in PBEsol, and corrected for its size, with r²SCAN's changes of energy in a larger supercell of 190 atoms", "program": "Our DFT code, after the semilocal runs in VASP 6.6.1, with our own scripts for the search, the relaxations and the size correction", "known_error": "As it's run here, against 33 measured levels of 4d and 5d metals on a site (21 in Si or Ge), this method was 0.12 eV off on average, or 10% of the gap (32% at worst), and mostly too high, where guessing mid-gap is 26% off. Any that it didn't find in the gap (6) count as at its edge. That passed our mark. The tests of the method as it's run here weren't blind: the calculation, and our rules for which values count, were refined after results on those cases had been seen, though nothing was fitted to them."}, "values": {"host_band_gap_eV": 5.13, "stable_charges": null, "transition_levels": [{"charges": "+4/+3", "above_valence_band_eV": 0.85, "below_conduction_band_eV": 4.28}, {"charges": "+3/+1", "above_valence_band_eV": 3.32, "below_conduction_band_eV": 1.81}, {"charges": "+1/-1", "above_valence_band_eV": 3.56, "below_conduction_band_eV": 1.57}]}}, "DD-RSH-CAM": {"method": {"name": "DD-RSH-CAM supercell at one k-point, with the atoms relaxed from where r²SCAN left them after a search in PBEsol, and corrected for its size, with r²SCAN's changes of energy in a larger supercell of 190 atoms", "program": "Our DFT code, after the semilocal runs in VASP 6.6.1, with our own scripts for the search, the relaxations and the size correction", "known_error": "As it's run here, against 31 measured levels of 4d and 5d metals on a site (21 in Si or Ge), this method was 0.17 eV off on average, or 13% of the gap (32% at worst), and mostly too high, where guessing mid-gap is 25% off. Any that it didn't find in the gap (6) count as at its edge. That passed our mark. It gave no value for 2 more. The tests of the method as it's run here weren't blind: the calculation, and our rules for which values count, were refined after results on those cases had been seen, though nothing was fitted to them."}, "values": {"host_band_gap_eV": 6.19, "stable_charges": null, "transition_levels": [{"charges": "+4/+3", "above_valence_band_eV": 1.57, "below_conduction_band_eV": 4.62}, {"charges": "+3/+1", "above_valence_band_eV": 3.94, "below_conduction_band_eV": 2.26}, {"charges": "+1/-1", "above_valence_band_eV": 4.31, "below_conduction_band_eV": 1.89}]}}}, "agreement": "This defect has no settled list of stable charges in HSE06 or DD-RSH-CAM, so the functionals aren't compared on those, or on whether it has donor or acceptor levels. Of the levels that can be compared, (+4/+3) differs most: r²SCAN, HSE06 and DD-RSH-CAM put it 20%, 17% and 25% of the way up their gaps, and differ by 8% of the gap. These results aren't independent: the hybrids start from r²SCAN's structures and spins, or from each other's, and try no other charge, and r²SCAN takes HSE06's band edges. At a charge of +7 their spins differ, with a net moment of 2 μB in r²SCAN, 4 μB in HSE06 and 2 μB in DD-RSH-CAM.", "formation_energy_from_the_elements_in_mid_gap": {"about": "The guest comes from its element at 0 K, and any atom that it replaces returns to its own, so no compound limits their chemical potentials. The Fermi level is in the middle of HSE06's gap, and each method has its own lowest charge there. The elements have r²SCAN's structures and magnetic orders in each method, but for weak moments and moves worth under 0.05 eV, and any change that r²SCAN found in a larger supercell is added in each. Unless it's noted otherwise, the r²SCAN and rev-vdW-DF2 values are VASP's, shifted by our DFT code's difference from it on single points in r²SCAN. The HSE06 value comes from the same code and supercells as its levels, with no dispersion forces. The rev-vdW-DF2 value comes from single points in VASP on r²SCAN's structures and spins, at each charge within 0.5 eV of the lowest in r²SCAN. HSE06's and rev-vdW-DF2's formation energies haven't been checked against measurements.", "r²SCAN": {"program": "VASP, shifted towards our DFT code", "charge": 3, "energy_eV": 3.71}, "HSE06": {"no_value": "It isn't settled in this method."}, "rev-vdW-DF2": {"program": "VASP, shifted towards our DFT code", "charge": 3, "energy_eV": 3.91}, "agreement": {"on_the_sign": "they agree", "spread_eV": 0.2, "spread_as_percent_of_the_mean_size": 5}}, "explaining_quantities": {"about": "These are for the first supercell, and the charges that came out stable, except those whose energy is only an estimate. Each functional relaxes from the last one's structure, and stops once it's predicted to gain under 8 meV more (16 in r²SCAN, after its first step), so distances may be a few hundredths of an Å off its own minimum, or still the last one's. One k-point can split bonds that should be equal, by as much as 6% for a soft centre in a narrow gap, and so a splitting of that size doesn't show a real distortion. A guest's move off its site may be false too. Orbitals are Kohn–Sham ones at the supercell's one k-point, which misses the band edges, and count from that functional's own valence-band top with no correction for the cell's charge, so they aren't transition levels. The nearest atoms needn't all be bonded.", "host_band_edges_on_r²SCAN's_structure_with_the_mean_potentials_aligned": {"r²SCAN": {"valence_band_top_eV": 0.0, "conduction_band_bottom_eV": 3.94}, "HSE06": {"valence_band_top_eV": -0.71, "conduction_band_bottom_eV": 4.32}}, "host_static_permittivity_in_r²SCAN_principal_values": [24.3, 39.6, 39.6], "r²SCAN": {"moments_and_shares": "within VASP's atomic spheres", "nearest_atoms_of_the_replaced_atom_Å": {"O": [2.03, 2.03, 2.03, 2.23, 2.23, 2.23]}, "by_charge": {"+7": {"is_settled": false, "nearest_atoms_Å": {"O": [1.9, 1.91, 1.91, 1.97, 1.97, 1.97]}, "guest_off_its_site_Å": 0.23, "largest_move_of_a_host_atom_Å": 0.26, "the_cell's_moment_μB": 2, "moment_on_the_guest_μB": 0.76, "highest_filled_orbital": {"eV": -0.02, "percent_on_the_guest": 0}, "lowest_empty_orbital": {"eV": 0.58, "percent_on_the_guest": 30}}, "+6": {"is_settled": false, "nearest_atoms_Å": {"O": [1.91, 1.92, 1.92, 1.96, 1.97, 1.97]}, "guest_off_its_site_Å": 0.21, "largest_move_of_a_host_atom_Å": 0.25, "the_cell's_moment_μB": 3, "moment_on_the_guest_μB": 0.75, "highest_filled_orbital": {"eV": -0.03, "percent_on_the_guest": 0}, "lowest_empty_orbital": {"eV": 0.49, "percent_on_the_guest": 30}}, "+5": {"nearest_atoms_Å": {"O": [1.92, 1.96, 1.96, 1.98, 1.98, 1.99]}, "guest_off_its_site_Å": 0.2, "largest_move_of_a_host_atom_Å": 0.22, "the_cell's_moment_μB": 2, "moment_on_the_guest_μB": 0.59, "highest_filled_orbital": {"eV": 0.3, "percent_on_the_guest": 32}, "lowest_empty_orbital": {"eV": 0.52, "percent_on_the_guest": 34}}, "+4": {"nearest_atoms_Å": {"O": [1.97, 1.98, 1.99, 1.99, 2.01, 2.02]}, "guest_off_its_site_Å": 0.19, "largest_move_of_a_host_atom_Å": 0.19, "the_cell's_moment_μB": 1, "moment_on_the_guest_μB": 0.35, "highest_filled_orbital": {"eV": 0.34, "percent_on_the_guest": 36}, "lowest_empty_orbital": {"eV": 0.61, "percent_on_the_guest": 40}}, "+3": {"nearest_atoms_Å": {"O": [2.01, 2.01, 2.01, 2.04, 2.04, 2.04]}, "guest_off_its_site_Å": 0.21, "largest_move_of_a_host_atom_Å": 0.17, "the_cell's_moment_μB": 0, "highest_filled_orbital": {"eV": 0.45, "percent_on_the_guest": 42}, "lowest_empty_orbital": {"eV": 3.27, "percent_on_the_guest": 30}}, "+1": {"nearest_atoms_Å": {"O": [2.02, 2.03, 2.06, 2.06, 2.5, 2.67]}, "guest_off_its_site_Å": 0.21, "largest_move_of_a_host_atom_Å": 0.64, "the_cell's_moment_μB": 0, "highest_filled_orbital": {"eV": 1.86, "percent_on_the_guest": 57}, "lowest_empty_orbital": {"eV": 3.57, "percent_on_the_guest": 21}}, "-1": {"nearest_atoms_Å": {"O": [2.0, 2.01, 2.45, 2.82], "Nb": [2.57, 2.78]}, "guest_off_its_site_Å": 0.95, "largest_move_of_a_host_atom_Å": 0.45, "the_cell's_moment_μB": 0, "highest_filled_orbital": {"eV": 1.78, "percent_on_the_guest": 56}, "lowest_empty_orbital": {"eV": 3.79, "percent_on_the_guest": 2}}, "-2": {"is_settled": false, "nearest_atoms_Å": {"O": [2.0, 2.01, 2.43, 2.81], "Nb": [2.58, 2.81]}, "guest_off_its_site_Å": 0.96, "largest_move_of_a_host_atom_Å": 0.47, "the_cell's_moment_μB": 1, "moment_on_the_guest_μB": 0.0, "highest_filled_orbital": {"eV": 3.43, "percent_on_the_guest": 1}, "lowest_empty_orbital": {"eV": 3.74, "percent_on_the_guest": 4}}}}, "HSE06": {"moments_and_shares": "Hirshfeld's and Voronoi's, in our DFT code", "nearest_atoms_of_the_replaced_atom_Å": {"O": [2.06, 2.06, 2.06, 2.24, 2.25, 2.25]}, "by_charge": {"+7": {"is_settled": false, "nearest_atoms_Å": {"O": [1.9, 1.91, 1.91, 1.95, 1.95, 1.96]}, "guest_off_its_site_Å": 0.29, "largest_move_of_a_host_atom_Å": 0.31, "the_cell's_moment_μB": 4, "moment_on_the_guest_μB": 0.64, "highest_filled_orbital": {"eV": 0.04, "percent_on_the_guest": 1}, "lowest_empty_orbital": {"eV": 1.98, "percent_on_the_guest": 20}}, "+4": {"is_settled": false, "nearest_atoms_Å": {"O": [1.9, 1.97, 1.97, 1.98, 1.99, 2.03]}, "guest_off_its_site_Å": 0.24, "largest_move_of_a_host_atom_Å": 0.26, "the_cell's_moment_μB": 1, "moment_on_the_guest_μB": 0.35, "highest_filled_orbital": {"eV": 0.28, "percent_on_the_guest": 29}, "lowest_empty_orbital": {"eV": 2.02, "percent_on_the_guest": 31}}, "+3": {"is_settled": false, "nearest_atoms_Å": {"O": [1.98, 1.99, 1.99, 2.04, 2.04, 2.04]}, "guest_off_its_site_Å": 0.25, "largest_move_of_a_host_atom_Å": 0.17, "the_cell's_moment_μB": 0, "highest_filled_orbital": {"eV": 0.42, "percent_on_the_guest": 32}, "lowest_empty_orbital": {"eV": 4.62, "percent_on_the_guest": 20}}, "+1": {"is_settled": false, "nearest_atoms_Å": {"O": [2.04, 2.04, 2.04, 2.04, 2.58, 2.61]}, "guest_off_its_site_Å": 0.24, "largest_move_of_a_host_atom_Å": 0.6, "the_cell's_moment_μB": 0, "highest_filled_orbital": {"eV": 1.96, "percent_on_the_guest": 53}, "lowest_empty_orbital": {"eV": 4.88, "percent_on_the_guest": 14}}, "-1": {"is_settled": false, "nearest_atoms_Å": {"O": [1.99, 2.0, 2.57, 2.81], "Nb": [2.57, 2.75]}, "guest_off_its_site_Å": 0.9, "largest_move_of_a_host_atom_Å": 0.38, "the_cell's_moment_μB": 0, "highest_filled_orbital": {"eV": 2.24, "percent_on_the_guest": 53}, "lowest_empty_orbital": {"eV": 5.1, "percent_on_the_guest": 1}}, "-2": {"is_settled": false, "nearest_atoms_Å": {"O": [1.99, 2.0, 2.57, 2.79], "Nb": [2.56, 2.76]}, "guest_off_its_site_Å": 0.91, "largest_move_of_a_host_atom_Å": 0.41, "the_cell's_moment_μB": 1, "moment_on_the_guest_μB": 0.0, "highest_filled_orbital": {"eV": 4.23, "percent_on_the_guest": 1}, "lowest_empty_orbital": {"eV": 4.98, "percent_on_the_guest": 1}}}}, "DD-RSH-CAM": {"moments_and_shares": "Hirshfeld's and Voronoi's, in our DFT code", "nearest_atoms_of_the_replaced_atom_Å": {"O": [2.08, 2.08, 2.08, 2.25, 2.26, 2.26]}, "by_charge": {"+7": {"is_settled": false, "nearest_atoms_Å": {"O": [1.95, 1.95, 1.95, 1.95, 1.95, 1.95]}, "guest_off_its_site_Å": 0.35, "largest_move_of_a_host_atom_Å": 0.34, "the_cell's_moment_μB": 2, "moment_on_the_guest_μB": 0.29, "highest_filled_orbital": {"eV": 0.05, "percent_on_the_guest": 4}, "lowest_empty_orbital": {"eV": 3.88, "percent_on_the_guest": 9}}, "+4": {"is_settled": false, "nearest_atoms_Å": {"O": [1.94, 1.95, 1.97, 1.97, 2.02, 2.02]}, "guest_off_its_site_Å": 0.27, "largest_move_of_a_host_atom_Å": 0.34, "the_cell's_moment_μB": 1, "moment_on_the_guest_μB": 0.13, "highest_filled_orbital": {"eV": 0.24, "percent_on_the_guest": 25}, "lowest_empty_orbital": {"eV": 3.77, "percent_on_the_guest": 12}}, "+3": {"is_settled": false, "nearest_atoms_Å": {"O": [1.97, 1.97, 1.97, 2.04, 2.04, 2.04]}, "guest_off_its_site_Å": 0.27, "largest_move_of_a_host_atom_Å": 0.17, "the_cell's_moment_μB": 0, "highest_filled_orbital": {"eV": 0.31, "percent_on_the_guest": 28}, "lowest_empty_orbital": {"eV": 5.73, "percent_on_the_guest": 15}}, "+1": {"is_settled": false, "nearest_atoms_Å": {"O": [2.02, 2.03, 2.04, 2.05, 2.59, 2.6]}, "guest_off_its_site_Å": 0.24, "largest_move_of_a_host_atom_Å": 0.56, "the_cell's_moment_μB": 0, "highest_filled_orbital": {"eV": 2.12, "percent_on_the_guest": 55}, "lowest_empty_orbital": {"eV": 6.01, "percent_on_the_guest": 10}}, "-1": {"is_settled": false, "nearest_atoms_Å": {"O": [1.98, 2.0, 2.66, 2.79], "Nb": [2.57, 2.71]}, "guest_off_its_site_Å": 0.88, "largest_move_of_a_host_atom_Å": 0.34, "the_cell's_moment_μB": 0, "highest_filled_orbital": {"eV": 2.58, "percent_on_the_guest": 54}, "lowest_empty_orbital": {"eV": 6.18, "percent_on_the_guest": 1}}, "-2": {"is_settled": false, "nearest_atoms_Å": {"O": [1.98, 1.99, 2.65, 2.77], "Nb": [2.56, 2.72]}, "guest_off_its_site_Å": 0.88, "largest_move_of_a_host_atom_Å": 0.36, "the_cell's_moment_μB": 1, "moment_on_the_guest_μB": 0.01, "highest_filled_orbital": {"eV": 4.7, "percent_on_the_guest": 1}, "lowest_empty_orbital": {"eV": 6.07, "percent_on_the_guest": 1}}}}}, "structure": {"host": {"relaxed_in": "r²SCAN", "relaxed_by": "our DFT code", "cell": {"a": 5.138, "c": 13.884}, "sites": [["Li", "6a", 0, 0, 0], ["Nb", "6a", 0, 0, 0.2181], ["O", "18b", 0.0448, 0.3435, 0.2812]], "starting_structure": "a measured one from the Crystallography Open Database"}, "defect_in_r²SCAN": {"supercell_vectors_Å": [[-5.138, -8.899, 0.0], [-10.275, 0.0, 0.0], [-5.138, -2.966, -9.256]], "the_16_nearest_atoms_from_the_guest_by_charge_Å": {"+7, not settled": [["O", -0.84, 1.44, -0.92], ["O", 1.68, 0.01, -0.92], ["O", -0.84, -1.44, -0.93], ["O", 0.86, 1.23, 1.27], ["O", 0.63, -1.37, 1.26], ["O", -1.51, 0.13, 1.27], ["Nb", -0.01, 0.01, 2.97], ["Nb", -2.74, 1.61, 0.43], ["Nb", -0.07, -3.18, 0.45], ["Nb", 2.78, 1.57, 0.45], ["O", 1.65, 2.73, -0.92], ["O", 1.52, -2.81, -0.93], ["O", -3.18, 0.09, -0.98], ["Li", -0.09, 2.93, 2.01], ["Li", 2.54, -1.47, 2.02], ["Li", -2.58, -1.47, 1.99]], "+6, not settled": [["O", 1.67, 0.01, -0.93], ["O", -0.85, 1.44, -0.93], ["O", -0.83, -1.46, -0.92], ["O", 0.86, 1.23, 1.26], ["O", 0.64, -1.36, 1.27], ["O", -1.5, 0.13, 1.27], ["Nb", 0.0, 0.0, 2.97], ["Nb", -0.04, -3.18, 0.44], ["Nb", -2.74, 1.62, 0.45], ["Nb", 2.78, 1.57, 0.44], ["O", 1.53, -2.78, -0.93], ["O", 1.64, 2.71, -0.93], ["O", -3.18, 0.07, -0.93], ["Li", 2.6, -1.51, 2.02], ["Li", 0.0, 3.0, 2.02], ["Li", -2.61, -1.5, 2.02]], "+5": [["O", 1.68, 0.02, -0.93], ["O", -0.88, 1.48, -0.95], ["O", -0.86, -1.5, -0.93], ["O", 0.64, -1.36, 1.28], ["O", -1.51, 0.12, 1.28], ["O", 0.85, 1.26, 1.28], ["Nb", 0.0, 0.01, 2.97], ["Nb", -2.71, 1.63, 0.45], ["Nb", -0.05, -3.16, 0.45], ["Nb", 2.76, 1.57, 0.46], ["O", 1.55, -2.8, -0.92], ["O", 1.67, 2.74, -0.93], ["O", -3.23, 0.08, -0.92], ["Nb", 0.08, 3.08, -1.91], ["Li", -2.61, -1.49, 2.04], ["Li", 2.6, -1.5, 2.05]], "+4": [["O", -0.86, -1.51, -0.93], ["O", 1.75, 0.04, -0.94], ["O", -1.52, 0.12, 1.29], ["O", 0.85, 1.27, 1.28], ["O", 0.67, -1.37, 1.3], ["O", -0.92, 1.53, -0.94], ["Nb", 0.01, 0.01, 2.96], ["Nb", -0.04, -3.13, 0.47], ["Nb", -2.69, 1.64, 0.46], ["Nb", 2.74, 1.55, 0.46], ["O", 1.54, -2.83, -0.93], ["O", -3.24, 0.09, -0.92], ["O", 1.68, 2.78, -0.92], ["Nb", 2.6, -1.59, -1.88], ["Nb", 0.07, 3.06, -1.87], ["Nb", -2.71, -1.44, -1.89]], "+3": [["O", 0.87, 1.28, 1.28], ["O", 0.68, -1.39, 1.28], ["O", -1.55, 0.11, 1.28], ["O", 1.8, 0.03, -0.95], ["O", -0.88, -1.57, -0.95], ["O", -0.93, 1.54, -0.96], ["Nb", 0.0, 0.0, 2.91], ["Nb", -2.68, 1.6, 0.44], ["Nb", -0.05, -3.12, 0.44], ["Nb", 2.73, 1.52, 0.43], ["O", 1.69, 2.77, -0.96], ["O", 1.55, -2.85, -0.96], ["O", -3.25, 0.08, -0.97], ["Nb", -2.65, -1.46, -1.87], ["Nb", 2.58, -1.57, -1.88], ["Nb", 0.06, 3.03, -1.87]], "+1": [["O", -0.86, -1.56, -0.94], ["O", 1.81, 0.1, -0.91], ["O", 0.86, 1.34, 1.3], ["O", -1.57, 0.11, 1.34], ["O", -1.17, 1.94, -1.06], ["O", 0.83, -1.68, 1.91], ["Nb", 0.08, -2.81, 0.6], ["Nb", 0.07, 0.06, 2.9], ["Nb", -2.57, 1.62, 0.47], ["Nb", 2.7, 1.63, 0.45], ["O", 1.59, -2.73, -0.89], ["O", -3.24, 0.17, -0.94], ["O", 1.65, 2.87, -0.9], ["Nb", -2.63, -1.37, -1.86], ["Nb", 2.62, -1.44, -1.84], ["O", 1.0, -1.26, -3.23]], "-1": [["O", -1.57, 1.23, -0.13], ["O", 1.91, -0.62, 0.07], ["O", -1.08, -2.19, 0.02], ["Nb", -0.1, 2.42, -0.88], ["Nb", 2.21, 0.96, 1.38], ["O", 0.63, 1.16, -2.49], ["O", 0.74, 0.92, 2.57], ["O", 1.64, 2.44, 0.0], ["O", -1.89, -0.68, -2.29], ["Nb", -0.14, -0.49, -3.06], ["O", -1.84, -0.38, 2.47], ["O", 0.53, -1.94, 2.38], ["Li", 2.49, 0.97, -1.63], ["O", 0.85, -1.93, -2.32], ["Nb", -2.78, 0.94, 1.5], ["Li", -2.78, 1.0, -1.65]], "-2, not settled": [["O", -1.57, 1.23, -0.14], ["O", 1.89, -0.65, 0.14], ["O", -1.08, -2.18, 0.03], ["Nb", -0.09, 2.42, -0.88], ["Nb", 2.26, 0.98, 1.36], ["O", 0.75, 0.91, 2.56], ["O", 0.67, 1.17, -2.48], ["O", 1.64, 2.45, 0.01], ["O", -1.88, -0.68, -2.28], ["Nb", -0.13, -0.48, -3.03], ["O", -1.83, -0.38, 2.47], ["O", 0.87, -1.93, -2.31], ["Li", 2.53, 0.98, -1.64], ["O", 0.51, -1.96, 2.44], ["Nb", -2.77, 0.94, 1.51], ["Li", -2.78, 1.0, -1.65]]}}}, "notes": {"on all the methods": ["Charges from +7 to −3 were calculated, in a supercell of 80 atoms whose images lie 10.3 Å apart. There, at one mean-value k-point, away from Γ, VASP relaxed 159 defect structures with PBEsol, and then, with r²SCAN, the best at each charge that the defect held. A relaxation stops, often at its first step in the second functional, once it is predicted to gain under 4 meV more in the first or 8 meV in the second (16 after its first step), and that gain is counted. One that runs out of steps may have up to 50 meV left. The size correction (after Kumagai and Oba) uses a static permittivity of 24 to 40 by axis. Of the structures in PBEsol, 88 began from random distortions, at charges of +7, +6, +5, +4, +3, +2, +1, 0, −1 and −2, and one of these came to no usable end. Where PBEsol left other forms near the best there, the lowest few were relaxed in r²SCAN too. Last, nine in PBEsol began from the best structure of a nearby charge. That stage found no clearly lower state that is counted. Afterwards the best structure was relaxed again in r²SCAN with another net moment: 2 μB at +7 and 4 μB at +7. Such starting structures were picked by the spins that a hybrid or a second code had found in a first pass, by close d orbitals, or by the next charge's new spin. That gave a lower state, in the first supercell by 0.87 eV at +7 (from 0 to 2 μB).", "Only the nearest neighbours are listed, so longer bonds may be left out.", "Every value leaves out spin–orbit coupling, which in r²SCAN narrows the host's gap by 0.04 eV (1%). It is strong in the 5d shell of Pt, so any level or spin that involves that shell is less sure.", "The host was relaxed with its symmetry kept. On a coarser k-mesh that both codes took, VASP's gap with the supercell's PAW files differs from our DFT code's in HSE06 by −0.108 eV (−2.2%), and in DD-RSH-CAM by −0.125 eV (−2.1%). The conduction-band bottom is set by our DFT code's gap, so depths below it from VASP's cells would change by as much against VASP's own.", "DD-RSH-CAM's share of exact exchange comes from the electronic permittivity in r²SCAN, and wasn't made self-consistent. Fitted to the screening in the random-phase approximation on r²SCAN's bands, its inverse range is 1.40 Å⁻¹.", "The search can still miss a lower structure. In 91 settled defects of a random sample, twelve further random starting structures at each charge that they held lowered the least energy at some Fermi level by over 0.1 eV in 11, in r²SCAN's first supercell. The median of those falls was 0.4 eV (17% of the gap), and the largest 1.9 eV. Counting unstable charges too, 27 of 424 states fell by over 0.1 eV. This record's values include no such further random structures.", "To scale any error here, 0.1 eV is 2% of this crystal's gap in HSE06. The tests and other runs of ours that the methods' notes cite mostly used earlier builds of the programs."], "on r²SCAN": ["Aligned by the mean electrostatic potential, HSE06's valence-band top lies 0.71 eV below r²SCAN's, and its conduction-band bottom 0.38 eV above r²SCAN's, whose gap is 3.94 eV with the supercell's settings. Unless it is said below, a deep level stays put while those edges move, so its depth changes by that edge's shift.", "With r²SCAN, VASP also relaxed the states that are stable or nearly so in a larger supercell, of 190 atoms whose images lie 13.7 Å apart, and corrected them likewise. That changed their energies by +0.48 eV at +7, +0.28 eV at +6, +0.09 eV at +5, −0.04 eV at +4, −0.06 eV at +3, −0.01 eV at +2, +0.04 eV at +1, −0.03 eV at 0, −0.07 eV at −1 and −0.02 eV at −2. The results include those changes, while the structures and the relaxation that follows a capture are the first cell's. Any other charge takes the change of the nearest one that was repeated. Counting from the valence-band top, the first cell alone gave (+7/+6) at 0.71 eV; (+6/+5) at 0.75 eV; (+5/+4) at 0.88 eV; (+4/+3) at 1.02 eV; (+3/+1) at 3.26 eV; (+1/−1) at 3.42 eV; (−1/−2) at 4.78 eV. Not all of that is settled. A still larger cell might move (+7/+6), (+6/+5) and (+5/+4) by up to as much again, either way.", "The level (+3/+1) takes more than one electron at once, but there the charge +2 lies 0.08 eV higher, so near that a negative U isn't shown. The level (+1/−1) takes more than one electron at once (negative U), and there the charge 0 lies 0.38 eV higher. At a charge of −2 the electron has a wide orbital made of the band's own states, so that electron's energy is counted from the conduction-band bottom, and moves with it from r²SCAN to HSE06.", "At a charge of +3, it has 6 O at 2.01 to 2.04 Å, where Li had 6 O at 2.05 to 2.24 Å. At a charge of +4, with one unpaired electron and 56% of the atoms' spin on one Pt and one O, it has 6 O at 1.97 to 2.02 Å, where Li had 6 O at 2.05 to 2.24 Å. At a charge of +1, it has 4 O at 2.02 to 2.06 Å, where Li had 6 O at 2.05 to 2.24 Å (of which 2 O are now 2.50 to 2.67 Å away). At a charge of +5, with two unpaired electrons and 61% of the atoms' spin on one Pt and two O, it has 6 O at 1.92 to 1.99 Å, where Li had 6 O at 2.05 to 2.24 Å. At a charge of +6, with three unpaired electrons and 67% of the atoms' spin on one Pt and three O, it has 6 O at 1.91 to 1.97 Å, where Li had 6 O at 2.05 to 2.24 Å.", "At a charge of −1 the defect can capture a hole from the valence-band top, which frees 2.98 eV. The atoms then move, by 4.1 amu^½ Å in mass-weighted distance, and give 0.99 eV to phonons, so the emission peaks at 1.99 eV. Of that relaxation, 0.32 eV is the correction for the cell's size, mostly for the ions' polarisation beyond it. The motion and its forces are only those within the cell. By the forces that set off that motion, the phonons' mean energy is 50 meV, and so the Huang–Rhys factor is 20. That makes the band 0.52 eV wide at half its height in the cold, and 0.61 eV at 300 K. The two states' parabolas cross 1.0 eV up, which is the classical barrier to capture without light. Any error in HSE06's gap passes into these energies. This capture is at the level (0/−1), 2.98 eV above the valence-band top and 2.05 eV below the conduction-band bottom. That isn't among the levels above, since the state at a charge of 0 misses being stable by 0.38 eV where it comes nearest. In that state, with one unpaired electron and 64% of the atoms' spin on one Pt, it has 3 O at 2.00 to 2.37 Å, where Li had 6 O at 2.05 to 2.24 Å (of which 3 O are now 2.52 to 3.02 Å away), and lies 0.8 Å off the site. Stiff modes rule the phonons' mean energy, so the Huang–Rhys factor is a lower bound. This isn't the light of a transition within Pt's own d or f shells, which wasn't calculated. The hole is taken from its band's edge, though by this method it first traps itself in this crystal, by 0.74 eV, which would lower the zero-phonon line by as much. In our tests of an earlier version of this method in GaN, emission peaks were 0.15 to 0.9 eV too low, or 4 to 26% of its gap.", "Where Pt has a partly filled d or f shell, its levels are less sure, since r²SCAN misplaces such a shell. The spin isn't settled, since in the first supercell, with four unpaired electrons the charge of +7 lies only about 0.04 eV higher than with two. At a charge of +7 a state with four unpaired electrons lay lowest in PBEsol, but had some of its charge in a band. So the one that was kept, with two unpaired electrons, may be an excited state, and that charge more stable than it seems. At a charge of +7 the correction for the cell's size is 3.1 eV. It takes the charge as a point, and hasn't been tested here at so high a charge, so what rests on that state is less sure than usual. The search stops at a charge of +7, though the defect may have more electrons to lose. So a level may be missing, and the formation energy too high where the Fermi level is low.", "At a charge of −2 the last electron lies on the host, is repelled by the defect, and is bound by less than the conduction-band bottom moves from r²SCAN to HSE06, so that charge isn't counted. At a charge of +6, but for the move of the valence-band top to HSE06's, holes are bound hardly more deeply than in the perfect crystal, if at all, and may lie on the host. So that charge isn't counted. Whether a charge more positive than +5 is stable isn't known, since that turns on an energy that this method can't give. Whether a charge more negative than −1 is stable isn't known, since that turns on an energy that this method can't give.", "These numbers aren't settled, and are only for information. With the Fermi level at the valence-band top, the formation energy came out at −9.88 eV at a charge of +7, −9.38 eV at +6 and 11.10 eV at −2. Counted from the valence-band top, the runs put the level (+7/+6) at 0.50 eV, the level (+6/+5) at 0.56 eV and the level (−1/−2) at 4.83 eV.", "O₂ is taken as no richer than at 1000 K and 1 bar, and all else is at 0 K. With the Fermi level less than 2.36 eV above the valence-band top its energy is below zero, so it would form until it had pushed the Fermi level back.", "The size correction reaches 2.1 eV in the first supercell, so the energy at a charge of +5 and +4 is less sure. By this method, the last hole at a charge of +5 is bound hardly more deeply, if at all, than one that traps itself in the perfect crystal, which gains 0.74 eV with its self-interaction avoided. So it may belong or pass to the host, and that charge may not be stable. Its structure at a charge of −1 isn't described here, and may differ by bonds that are broken or made. In such a compound of Nb, HSE06's gap may be too wide as well as too narrow, and the levels' depths err with it. The edges' error also passes into the formation energies of charged states, and of those with a shallow or localised carrier.", "The chemical potentials rest on energies at 0 K in r²SCAN, by our DFT code, of the elements, the host and any competing phases, each relaxed within its symmetry and searched for lower magnetic states in small cells. Those phases were picked from lists of known and predicted crystals by earlier calculations and learned potentials' estimates, so one may have been missed. Unmeasured cells that seem to be only the host with a little of the guest weren't counted."], "on HSE06": ["Our DFT code then relaxed the perfect cell and 13 of the defect's structures in HSE06, on the same lattice. The perfect cell's atoms moved by up to 0.06 Å, which gained 0.96 eV, and the defect's structures were given the same moves beforehand. The valence-band top and the gap of 5.13 eV are HSE06's by our DFT code for the crystal's own cell, whose atoms were relaxed likewise, but on a k-mesh and with its symmetry kept. That widened the gap by 0.10 eV.", "The study in r²SCAN has these doubts. At a charge of −2 the last electron lies on the host, is repelled by the defect, and is bound by less than the conduction-band bottom moves from r²SCAN to HSE06, so that charge isn't counted. At a charge of +6, but for the move of the valence-band top to HSE06's, holes are bound hardly more deeply than in the perfect crystal, if at all, and may lie on the host. So that charge isn't counted. Whether a charge more positive than +5 is stable isn't known, since that turns on an energy that this method can't give. Whether a charge more negative than −1 is stable isn't known, since that turns on an energy that this method can't give. The hybrid started only from its structures, so a level beside a charge of +6 isn't settled here either.", "At a charge of +7 the last holes include some on the host's atoms, up to 5.8 Å from the guest. Their level of 0.59 eV is hardly deeper, if at all, than that of a hole in the perfect crystal, which we estimate at 0.69 eV. So that charge isn't counted. Whether a charge more positive than +4 is stable isn't known.", "A charge of −2 isn't counted, since its last carriers may belong to the host, and stay near the defect only in so small a cell. But it may be a real state of the defect.", "A carrier that is widely spread in r²SCAN isn't shown to be localised in the hybrid. Such an electron's level is less sure, and for interstitial 3d metals in Si has come out too shallow. The levels beside a charge of −2 aren't settled.", "At each structure's end our DFT code searched for a lower electronic state, with the net spin free. The atoms were held in that search, so it can miss a state that is lower only once they have moved. For the states that count it found none more than 0.03 eV lower.", "With r²SCAN, VASP also relaxed the states that are stable or nearly so in a larger supercell, of 190 atoms whose images lie 13.7 Å apart, and corrected them likewise. That changed their energies by +0.48 eV at +7, +0.28 eV at +6, +0.09 eV at +5, −0.04 eV at +4, −0.06 eV at +3, −0.01 eV at +2, +0.04 eV at +1, −0.03 eV at 0, −0.07 eV at −1 and −0.02 eV at −2. HSE06 wasn't run in that cell, and its energies at those charges are given the same changes. A still larger cell might move a level by up to as much again, either way. Any other charge takes the change of the nearest one that was repeated.", "As the Fermi level rises through the gap, the defect's charge seems to go from +7 to +4, then +3, then +1, then −1, then −2. (+7/+4) isn't settled, and came out 0.59 eV above the valence-band top and 4.54 eV below the conduction-band bottom. It takes more than one electron at once (negative U), and there the charge +6 lies 0.18 eV higher and +5 lies 0.01 eV higher. (+4/+3) lies 0.85 eV above the valence-band top and 4.28 eV below the conduction-band bottom. (+3/+1) lies 3.32 eV above the valence-band top and 1.81 eV below the conduction-band bottom. It takes more than one electron at once (negative U), and there the charge +2 lies 0.11 eV higher. (+1/−1) lies 3.56 eV above the valence-band top and 1.57 eV below the conduction-band bottom. It takes more than one electron at once (negative U), and there the charge 0 lies 0.32 eV higher. (−1/−2) isn't settled, and came out 4.78 eV above the valence-band top and 0.35 eV below the conduction-band bottom.", "Counting from the valence-band top, the study from r²SCAN's energies, in HSE06's gap of 5.03 eV on r²SCAN's structure, has (+7/+6) at 0.50 eV; (+6/+5) at 0.56 eV; (+5/+4) at 0.74 eV; (+4/+3) at 1.00 eV; (+3/+1) at 3.31 eV; (+1/−1) at 3.36 eV; (−1/−2) at 4.83 eV. Not all of that study's levels are settled.", "At a charge of +3, it has 6 O at 1.98 to 2.04 Å, where Li had 6 O at 2.09 to 2.26 Å, and lies 0.3 Å off the site. At a charge of +4, with one unpaired electron and 80% of the atoms' spin on one O and one Pt, it has 6 O at 1.90 to 2.03 Å, where Li had 6 O at 2.09 to 2.26 Å. At a charge of +1, it has 4 O at 2.04 Å, where Li had 6 O at 2.09 to 2.26 Å (of which 2 O are now 2.58 to 2.61 Å away). At a charge of +7, with four unpaired electrons and 85% of the atoms' spin on four O and one Pt, it has 6 O at 1.90 to 1.96 Å, where Li had 6 O at 2.09 to 2.26 Å, and lies 0.3 Å off the site. At a charge of −1, it has 2 O at 2.00 Å, where Li had 6 O at 2.09 to 2.26 Å (of which 4 O are now 2.57 to 3.11 Å away), and lies 0.9 Å off the site.", "The defect's own relaxation in HSE06 gained 1.04 eV at +7, 0.33 eV at +6, 0.39 eV at +5, 0.29 eV at +4, 0.13 eV at +3, 0.09 eV at +2, 0.09 eV at +1, 0.09 eV at 0, 0.15 eV at −1 and 0.16 eV at −2.", "The following capture's numbers are only for information, and aren't settled, since one of its two states isn't counted as stable. At a charge of +1 the defect can capture a hole from the valence-band top, which frees 3.21 eV. The atoms then move, by 3.2 amu^½ Å in mass-weighted distance, and give 1.51 eV to phonons, so the emission peaks at 1.70 eV. Of that relaxation, 0.36 eV is the correction for the cell's size, mostly for the ions' polarisation beyond it. The motion and its forces are only those within the cell. By the forces that set off that motion, the phonons' mean energy is 51 meV, and so the Huang–Rhys factor is 30. That makes the band 0.65 eV wide at half its height in the cold, and 0.75 eV at 300 K. The two states' parabolas cross 0.48 eV up, which is the classical barrier to capture without light. Any error in HSE06's gap passes into these energies. This capture is at the level (+2/+1), 3.21 eV above the valence-band top and 1.92 eV below the conduction-band bottom. That isn't among the levels above, since the state at a charge of +2 misses being stable by 0.11 eV where it comes nearest. In that state, with one unpaired electron and 61% of the atoms' spin on one Pt, it has 6 O at 2.02 to 2.29 Å, where Li had 6 O at 2.09 to 2.26 Å.", "Where Pt has a partly filled d or f shell, its levels are less sure, since its starting structures and spins come from semilocal functionals, and a hybrid too can misplace such a shell. At a charge of +7 the correction for the cell's size is 0.9 eV. It takes the charge as a point, and hasn't been tested here at so high a charge, so what rests on that state is less sure than usual. The search stops at a charge of +7, though the defect may have more electrons to lose. So a level may be missing where the Fermi level is low.", "In such a compound of Nb, HSE06's gap may be too wide as well as too narrow, and the levels' depths err with it.", "The search can miss holes that are trapped on separate anions, and the hybrid was given a further start for them only where its notes say so, on one choice of atoms. So a state with several holes may lie lower than any here, by some tenths of an eV or more, which would move or add levels on the valence band's side."], "on DD-RSH-CAM": ["Our DFT code then relaxed the perfect cell and 13 of the defect's structures in DD-RSH-CAM, on the same lattice. The perfect cell's atoms moved by up to 0.08 Å, which gained 1.75 eV, and the defect's structures were given the same moves beforehand. The valence-band top and the gap of 6.19 eV are DD-RSH-CAM's by our DFT code for the crystal's own cell, whose atoms were relaxed likewise, but on a k-mesh and with its symmetry kept. That widened the gap by 0.16 eV. DD-RSH-CAM's share of exact exchange falls from 100% at short range to 20% at long range, which is the inverse of the crystal's electronic permittivity, and is half way between at 0.3 Å. Where a band edge is made of d levels whose shell isn't full, DD-RSH-CAM's gap can be far too wide: by 1 to 3 eV in the monoxides from MnO to NiO (Liu et al., 2020, J. Phys.: Condens. Matter 32, 015502). In our tests it is 0.7 eV too wide in TiO₂, whose shell is empty, and in LiCoO₂, whose cobalt has no moment, it is 6.5 eV where HSE06 gives 4.2.", "The study in r²SCAN has these doubts. At a charge of −2 the last electron lies on the host, is repelled by the defect, and is bound by less than the conduction-band bottom moves from r²SCAN to HSE06, so that charge isn't counted. At a charge of +6, but for the move of the valence-band top to HSE06's, holes are bound hardly more deeply than in the perfect crystal, if at all, and may lie on the host. So that charge isn't counted. Whether a charge more positive than +5 is stable isn't known, since that turns on an energy that this method can't give. Whether a charge more negative than −1 is stable isn't known, since that turns on an energy that this method can't give. The hybrid started only from its structures, so a level beside a charge of +6 isn't settled here either.", "A charge of −2 isn't counted, since its last carriers may belong to the host, and stay near the defect only in so small a cell. But it may be a real state of the defect.", "At a charge of +7 the last holes include some on the host's atoms, up to 5.8 Å from the guest. Their level of 1.47 eV is hardly deeper, if at all, than that of a hole in the perfect crystal, which we estimate at 1.67 eV. So that charge isn't counted. Whether a charge more positive than +4 is stable isn't known.", "At each structure's end our DFT code searched for a lower electronic state, with the net spin free. The atoms were held in that search, so it can miss a state that is lower only once they have moved. For the states that count it found none more than 0.03 eV lower.", "With r²SCAN, VASP also relaxed the states that are stable or nearly so in a larger supercell, of 190 atoms whose images lie 13.7 Å apart, and corrected them likewise. That changed their energies by +0.48 eV at +7, +0.28 eV at +6, +0.09 eV at +5, −0.04 eV at +4, −0.06 eV at +3, −0.01 eV at +2, +0.04 eV at +1, −0.03 eV at 0, −0.07 eV at −1 and −0.02 eV at −2. DD-RSH-CAM wasn't run in that cell, and its energies at those charges are given the same changes. A still larger cell might move a level by up to as much again, either way. Any other charge takes the change of the nearest one that was repeated.", "As the Fermi level rises through the gap, the defect's charge seems to go from +7 to +4, then +3, then +1, then −1, then −2. (+7/+4) isn't settled, and came out 1.47 eV above the valence-band top and 4.72 eV below the conduction-band bottom. It takes more than one electron at once (negative U), and there the charge +6 lies 0.23 eV higher and +5 lies 0.03 eV higher. (+4/+3) lies 1.57 eV above the valence-band top and 4.62 eV below the conduction-band bottom. (+3/+1) lies 3.94 eV above the valence-band top and 2.26 eV below the conduction-band bottom. It takes more than one electron at once, but there the charge +2 lies 0.03 eV higher, so near that a negative U isn't shown. (+1/−1) lies 4.31 eV above the valence-band top and 1.89 eV below the conduction-band bottom. It takes more than one electron at once (negative U), and there the charge 0 lies 0.20 eV higher. (−1/−2) isn't settled, and came out 5.57 eV above the valence-band top and 0.63 eV below the conduction-band bottom.", "Counting from the valence-band top, the study from r²SCAN's energies, in HSE06's gap of 5.0 eV, has (+7/+6) at 0.50 eV; (+6/+5) at 0.56 eV; (+5/+4) at 0.74 eV; (+4/+3) at 1.00 eV; (+3/+1) at 3.31 eV; (+1/−1) at 3.36 eV; (−1/−2) at 4.83 eV. That puts (+7/+6) 4.53 eV, (+6/+5) 4.47 eV, (+5/+4) 4.29 eV, (+4/+3) 4.03 eV, (+3/+1) 1.72 eV, (+1/−1) 1.67 eV and (−1/−2) 0.20 eV below HSE06's conduction-band bottom. Not all of that study's levels are settled.", "At a charge of +3, it has 6 O at 1.97 to 2.04 Å, where Li had 6 O at 2.10 to 2.27 Å, and lies 0.3 Å off the site. At a charge of +4, with one unpaired electron and 76% of the atoms' spin on one O, it has 6 O at 1.94 to 2.02 Å, where Li had 6 O at 2.10 to 2.27 Å, and lies 0.3 Å off the site. At a charge of +1, it has 4 O at 2.02 to 2.05 Å, where Li had 6 O at 2.10 to 2.27 Å (of which 2 O are now 2.59 Å away). At a charge of +7, with two unpaired electrons and 83% of the atoms' spin on four O, it has 6 O at 1.95 Å, where Li had 6 O at 2.10 to 2.27 Å, and lies 0.3 Å off the site. At a charge of −1, it has 2 O at 1.99 Å, where Li had 6 O at 2.10 to 2.27 Å (of which 4 O are now 2.66 to 3.08 Å away), and lies 0.9 Å off the site.", "The defect's own relaxation in DD-RSH-CAM gained 0.64 eV at +7, 0.68 eV at +6, 0.84 eV at +5, 0.70 eV at +4, 0.26 eV at +3, 0.17 eV at +2, 0.18 eV at +1, 0.17 eV at 0, 0.29 eV at −1 and 0.31 eV at −2.", "The following capture's numbers are only for information, and aren't settled, since one of its two states isn't counted as stable. At a charge of +1 the defect can capture a hole from the valence-band top, which frees 3.90 eV. The atoms then move, by 2.9 amu^½ Å in mass-weighted distance, and give 1.49 eV to phonons, so the emission peaks at 2.41 eV. Of that relaxation, 0.38 eV is the correction for the cell's size, mostly for the ions' polarisation beyond it. The motion and its forces are only those within the cell. By the forces that set off that motion, the phonons' mean energy is 53 meV, and so the Huang–Rhys factor is 28. That makes the band 0.66 eV wide at half its height in the cold, and 0.75 eV at 300 K. The two states' parabolas cross 0.97 eV up, which is the classical barrier to capture without light. Any error in DD-RSH-CAM's gap passes into these energies. This capture is at the level (+2/+1), 3.90 eV above the valence-band top and 2.29 eV below the conduction-band bottom. That isn't among the levels above, since the state at a charge of +2 misses being stable by 0.03 eV where it comes nearest. In that state, with one unpaired electron and 63% of the atoms' spin on one Pt, it has 6 O at 2.00 to 2.31 Å, where Li had 6 O at 2.10 to 2.27 Å.", "Where Pt has a partly filled d or f shell, its levels are less sure, since its starting structures and spins come from semilocal functionals, and a hybrid too can misplace such a shell. At a charge of +7 the correction for the cell's size is 0.9 eV. It takes the charge as a point, and hasn't been tested here at so high a charge, so what rests on that state is less sure than usual. The search stops at a charge of +7, though the defect may have more electrons to lose. So a level may be missing where the Fermi level is low.", "The search can miss holes that are trapped on separate anions, and the hybrid was given a further start for them only where its notes say so, on one choice of atoms. So a state with several holes may lie lower than any here, by some tenths of an eV or more, which would move or add levels on the valence band's side."]}, "run_times": ["HSE06 single point, with a search for lower states, in our DFT code, 2 runs (80 atoms): 309 to 359 s each on 8 vCPUs (AMD EPYC).", "HSE06 relaxation, with a search for lower states, in our DFT code, 15 runs (80 atoms): 281 to 4,923 s each on 8 vCPUs (AMD EPYC, Intel Xeon).", "HSE06 band edges of the host in our DFT code (10 atoms): 14 s on 16 vCPUs (AMD EPYC).", "HSE06 relaxation of the host's own cell in our DFT code (10 atoms): 31 s on 8 vCPUs (AMD EPYC).", "HSE06 band edges of the host in our DFT code (10 atoms): 104 s on 8 vCPUs (Intel Xeon).", "DD-RSH-CAM single point, with a search for lower states, in our DFT code, 2 runs (80 atoms): 384 to 490 s each on 8 vCPUs (AMD EPYC).", "DD-RSH-CAM relaxation, with a search for lower states, in our DFT code, 14 runs (80 atoms): 386 to 14,014 s each on 8 vCPUs (AMD EPYC, Intel Xeon).", "DD-RSH-CAM band edges of the host in our DFT code (10 atoms): 30 s on 16 vCPUs (AMD EPYC).", "DD-RSH-CAM relaxation of the host's own cell in our DFT code (10 atoms): 57 s on 8 vCPUs (AMD EPYC).", "DD-RSH-CAM band edges of the host in our DFT code (10 atoms): 84 s on 8 vCPUs (Intel Xeon).", "HSE06 single point of a reference in our DFT code, 2 runs (1 atoms): 10 to 17 s each on 8 vCPUs (AMD EPYC).", "r²SCAN single point, with a search for lower states, in our DFT code, 9 runs (80 atoms): 46 to 250 s each on 8 vCPUs (AMD EPYC, Intel Xeon).", "r²SCAN single point of a reference in our DFT code, 2 runs (1 atoms): 3 to 5 s each on 8 vCPUs (AMD EPYC, Intel Xeon).", "G₀W₀ of the host in our DFT code (10 atoms): 8 s on 16 vCPUs (AMD EPYC).", "G₀W₀ of a doped supercell in our DFT code, 3 runs (80 atoms): 69 to 82 s each on 16 vCPUs (AMD EPYC)."]}